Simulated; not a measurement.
{"formula": "Ra2Fe2O5", "space_group": "P4/mmm", "property": "refractive index and optical absorption", "method": {"name": "r²SCAN+U by independent particles, moved to HSE06's gap, without excitons, local fields, phonons or spin–orbit coupling", "program": "dft", "known_error": "We have no test on magnets, and in our tests on 54 other crystals with direct gaps over 1.2 eV, it missed the refractive index measured below the gap by 3% on average."}, "notes": ["In a magnet one shift for all transitions is crude, and those within an ion's own shell, which colour many such crystals, are missing.", "The onsets share the error of HSE06's gap. In our tests on 44 magnetic insulators of 3d metals, HSE06 missed the measured gap, mostly an edge of absorption, by 0.7 eV on average, and was usually too wide.", "The remaining notes are on the crystal's structure and ground state.", "Nearly all the compounds of Ra from which the hull is built are copies of like elements' compounds, so a missing competing phase is likelier than usual.", "In our tests on oxides, the gap in r²SCAN with a U missed measured ones by 0.5 eV on average, and was about as often too wide as too narrow.", "r²SCAN+U can choose the wrong magnetic order, or give one to a crystal that really has none."], "caution": "The crystal's structure or ground state is in some doubt; see the notes after the results.", "values": {"refractive_index_at_long_wavelengths": 2.18, "electronic_permittivity": 4.74, "refractive_index_at_589_nm": 2.28, "refractive_index_at_589_nm_by_polarisation": {"across c": 2.33, "along c": 2.18}, "birefringence_at_long_wavelengths": 0.109, "birefringence_at_589_nm": 0.151, "abbe_number": null, "onset_of_direct_absorption_at_1_per_μm_eV": 3.4, "onset_above_band_gap_eV": 0.99, "onset_of_direct_absorption_at_10_per_μm_eV": 3.71, "direct_absorption_at_589_nm_per_μm": 0, "efficiency_of_an_ideal_solar_cell_0.5_μm_thick_by_direct_absorption_percent": 2.4}, "structure": {"cell": {"a": 4.027, "c": 8.379}, "sites": [["Ra", "1a", 0, 0, 0], ["Ra", "1b", 0, 0, 0.5], ["Fe", "2h", 0.5, 0.5, 0.2271], ["O", "1c", 0.5, 0.5, 0], ["O", "4i", 0, 0.5, 0.2661]], "relaxed_in": "r²SCAN+U (U = 2.5 eV on Fe)", "starting_structure": "a guess, made by putting other elements into another crystal's structure, with its cell estimated from like compounds, by learned potentials and a fit to DFT's volumes"}, "ground_state": {"method": "r²SCAN+U", "program": "dft", "energy_above_hull_meV_per_atom": 45, "magnetic_order": "antiferromagnetic"}, "notes_on_the_results": {"notes": ["Every transition is moved up by 1.03 eV, which makes the least direct gap 2.46 eV, as in HSE06. The band gap in HSE06 is 2.41 eV, and without phonons nothing is absorbed between the two.", "The transition across r²SCAN+U's least direct gap is forbidden or nearly so: its Kane energy 2|p|²/m is under 0.01 eV. The first transition at that point whose mean Kane energy is 1 eV or more lies 1.72 eV higher.", "Direct absorption that is under 1 per μm, but can still matter in a thick piece, begins at the least direct gap of 2.46 eV.", "Some polarisation reaches 1 per μm at 3.37 eV, and at 3.50 eV all of them do, a spread of 0.13 eV. By axis, it is first reached at 3.37 eV across c and 3.50 eV along c.", "Up to 9 eV, the mean ε₂, smoothed by 0.1 eV, has a peak of 6.5 at 4.7 eV.", "The mean index rises by 0.0931 from 656 to 486 nm, for an Abbe number of 13.8, which doesn't count, since the crystal absorbs at or near those wavelengths.", "Sunlight (AM1.5G) offers 7.3 mA/cm² above the band gap of 2.41 eV, of which a film 500 nm thick on a mirror, with no reflection at its front, absorbs 1.3 by direct transitions. With only the radiative loss of a perfect absorber with that gap, a film's efficiency would be 2.4%.", "The remaining notes are on the crystal's structure and ground state.", "Another structure of this formula, one built by analogy with a form of Ba₂Fe₂O₅, in space group Imma, lies 31 meV per atom below the crystal."]}, "run_times": {"this_property": ["HSE06 single point with band energies (18 atoms, 32 k-points, bands at 1 k-point, spin-polarised): 36 s on 32 vCPUs (Intel Xeon).", "r²SCAN+U single point with independent-particle optics (18 atoms, 150 k-points, 97 empty bands, k·p interpolation between the k-points, spin-polarised): 22 min on 4 vCPUs (Intel Xeon).", "r²SCAN+U single point with independent-particle optics (18 atoms, 150 k-points, 1 k-point for the optics, 64 empty bands, spin-polarised): 19 s on 16 vCPUs (Intel Xeon).", "Together these used 1.9 vCPU-hours."]}}